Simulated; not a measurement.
{"subject": "Diffusion of one W adatom at a close-packed step of Pt(100)", "series": ["Adatoms at a close-packed step of Pt(100), in which the adatom changes", "W adatoms at a close-packed step of metals' fcc (100) faces, in which the substrate's metal changes"], "substrate": "The cell has Pt₈₀ and one adatom, in 11.10 × 12.72 Å at 84°, and is 23.7 Å high. It was cut from the fcc crystal (a = 3.926 Å in r²SCAN+rVV10), with close-packed rows along x, and its lowest 40 atoms are held. The slab is the vicinal (9 1 1) face, whose straight steps have no kinks and lie only four or five rows apart. The clean slab was relaxed in each semilocal method, also from one random shake, which found nothing lower by over 0.02 eV. No other reconstruction was tried, whatever the real face does.", "method": {"r²SCAN+rVV10": "Plane-wave PAW in the DFT code, with a cutoff of 570 eV (the middle of a smooth one), 3 × 3 k-points centred on Γ, Gaussian smearing of 0.15 eV extrapolated to zero, and a dipole correction. Spin is collinear, with a free moment. Each site and saddle is converged to 0.03 eV/Å on DFT's own forces, and each saddle's DFT curvature along its path is negative or nearly zero, unless a doubt says otherwise. Forces had an SCF tolerance of 1e-6 eV an atom, which is looser than the default. Each energy had the default, and the program's search for lower electronic states.", "PBEsol": "Converged in the same way at its own lattice constant (-0.2%), with a cutoff of 420 eV. r²SCAN+rVV10's points didn't give its barriers, so it had a search of its own, from those paths.", "RPBE": "Converged in the same way at its own lattice constant (+1.7%), with a cutoff of 420 eV. Its points began at r²SCAN+rVV10's, and it had no search of its own for other sites or paths.", "search": "The learned potential PET-MAD-S v1.6.0 and then PET-OMAD-S v1.0.0, corrected to this case's 37 r²SCAN+rVV10 points, proposed the structures. From 25 unlike places it found 4 sites and traced 5 paths between sites, and 1 exchange with one surface atom, of which DFT followed the lowest if it came within about 0.6 eV of the hops. Every energy here is DFT's, but which sites a saddle joins, and the stability of each point in other directions, rest on that corrected potential.", "left_out": "The energies have no zero-point or thermal part, and no spin–orbit coupling. The cell is neutral, and the surface has no defects but those named."}, "known_errors": ["Against 5 measured barriers along steps, r²SCAN+rVV10's median error is 35% (0.27 eV), and against 10 measured Ehrlich–Schwoebel barriers it is 0.15 eV (120% of their mean size), with 0.68 eV the worst. PBEsol's are 39% and 136%, and RPBE's 30% and 98%. Always guessing the median measured value would err by 18% and 0.05 eV (44%), so both miss our marks. It was noticed afterwards that one measured descent probably counts from a trap at the step's brink. Counted so, r²SCAN+rVV10's median error falls to 0.10 eV (85%), which still misses. Real steps have kinks, at which descent can be easier. On flat faces, mostly of metals, r²SCAN+rVV10's barriers have a median error of 26% against 87 measurements, which misses our mark of 20%.", "Against 26 measured adsorption energies of metal atoms, nearly all on metals, r²SCAN+rVV10's median error is 26% (0.53 eV; always guessing the measured median gives 15%), and it binds too strongly in 21. That misses our mark of 10%.", "A harder search from other starts, begun on another potential, was made for 7 random cases of this sort (1 slower one had not ended, and may do worse). It changed none of 27 barriers by over 0.03 eV, and 1 more had a value in only one of the searches. Rearranged structures are only met by chance, and it met one over 0.1 eV below the usual search's lowest in none of those cases.", "In 4 random cases at steps, one more layer with a finer k-mesh and more vacuum changed barriers by a mean of 0.02 eV (4% of their mean size) and at most 0.05 eV, and adsorption energies by a mean of 0.01 eV (1% or less of their mean size) and at most 0.01 eV. It changed one case's Ehrlich–Schwoebel barriers by more, from +0.09 to -0.06 eV by a hop, and from -0.07 to -0.16 by exchange. Wider terraces weren't tried. "], "meanings": "An adsorption energy is from the clean slab and the free atom, and is negative where the atom binds. The terrace's hop runs along the step, between the first and second rows behind the edge's own. A barrier for descending counts from the lowest site at the brink, or from the terrace's if the brink has none. An Ehrlich–Schwoebel barrier is the descent's saddle less that of the terrace's hop. In an exchange the adatom takes the place of an atom of the edge, and pushes it out to the step's foot. Exchange on the terrace and along the foot isn't covered, though on some (100) faces it is the terrace's easier move.", "doubts": ["Some of these results are doubtful; see the notes after them."], "energies_eV": {"barrier for hopping along the step's foot": {"r²SCAN+rVV10": 1.196, "PBEsol": 1.2, "RPBE": 1.099}, "barrier for descending by a hop": {"r²SCAN+rVV10": 2.255, "PBEsol": 2.355, "RPBE": 2.09}, "barrier for descending by exchange": {"r²SCAN+rVV10": 0.166, "PBEsol": 0.126, "RPBE": 0.091}, "adsorption energy at the step's foot": {"r²SCAN+rVV10": -8.055, "PBEsol": -8.793, "RPBE": -7.312}, "adsorption energy in the rearranged structure": {"r²SCAN+rVV10": -9.194}}, "not_found": ["r²SCAN+rVV10 has no barrier for hopping on the terrace, as its search found no stable site or no path for that.", "PBEsol has no barrier for hopping on the terrace, as its search found no stable site or no path for that."], "agreement_between_methods": ["The barrier for hopping along the step's foot spans 0.101 eV among these 3 methods, or 9% of their mean size.", "The adsorption energy at the step's foot spans 1.481 eV among these 3 methods, or 18% of their mean size.", "Of descent by a hop and descent by exchange, descent by exchange is lower in r²SCAN+rVV10, PBEsol and RPBE.", "They agree on the sign of each energy that more than one of them gives."], "rates_per_second": {"about": "At 25, 100, 250 and 400 °C, for crossing one copy of that saddle from the site that its barrier counts from, by transition-state theory with no tunnelling or recrossing. Every method takes r²SCAN+rVV10's prefactors, which treat the adatom alone, on a held slab, as a quantum harmonic oscillator. The prefactors haven't been checked against measurements, and an error of 0.1 eV in a barrier changes a rate 49-fold at 25 °C and 5.6-fold at 400 °C.", "hopping along the step's foot": {"prefactor": "3.5e12, 3.5e12, 3.5e12, 3.5e12 (assumed to be that for descending by a hop, so these rates may be tenfold off or more)", "r²SCAN+rVV10": "2.1e-8, 2.4e-4, 1.0e1, 3.8e3", "PBEsol": "1.8e-8, 2.2e-4, 9.5e0, 3.6e3", "RPBE": "9.3e-7, 5.0e-3, 9.0e1, 2.0e4", "fastest_over_slowest": "51, 23, 9.4, 5.7"}, "descending by a hop": {"prefactor": "3.5e12, 3.5e12, 3.5e12, 3.5e12 (from vibrations of 3.9, 4.1 and 4.8 THz at the site, and 4.4 and 5.0 THz across the saddle)", "r²SCAN+rVV10": "2.7e-26, 1.2e-18, 6.6e-10, 4.5e-5", "PBEsol": "5.4e-28, 5.4e-20, 7.1e-11, 8.1e-6", "RPBE": "1.6e-23, 2.1e-16, 2.5e-8, 7.8e-4", "fastest_over_slowest": "3.0e4, 3.8e3, 3.6e2, 96"}, "descending by exchange": {"prefactor": "3.5e12, 3.5e12, 3.5e12, 3.5e12 (assumed to be that for descending by a hop, so these rates may be tenfold off or more)", "note": "The barrier is under 3 kT from 100 °C in RPBE, and from 250 °C in PBEsol, and from 400 °C in r²SCAN+rVV10. The motion is then no longer by separate hops, and the rate is only a scale.", "r²SCAN+rVV10": "5.5e9, 2.0e10, 8.7e10, 2.0e11", "PBEsol": "2.6e10, 6.9e10, 2.1e11, 3.9e11", "RPBE": "1.0e11, 2.1e11, 4.6e11, 7.2e11", "fastest_over_slowest": "19, 10, 5.3, 3.6"}}, "sites_and_saddles_in_r²SCAN+rVV10": {"site at the brink": {"nearest_neighbours_A": "2 Pt at 2.41, 2 Pt at 2.44", "distance_beyond_the_edge's_row_A": -1.4, "height_over_the_edge's_row_A": 1.52, "most_displaced_atom_of_the_slab": "Pt, by 0.33 Å", "adatom's_Bader_charge_e": 1.11, "adatom's_Hirshfeld_moment_muB": -0.91, "cell's_moment_muB": 0.7, "change_in_the_work_function_eV": -0.34, "atoms_around_the_adatom_A": "W 0.00 0.00 0.00; Pt -1.51 -1.25 -1.40; Pt 1.51 -1.26 -1.40; Pt 1.44 1.59 -1.16; Pt -1.45 1.59 -1.16; Pt 0.00 0.59 -3.30"}, "saddle of the descent by a hop": {"nearest_neighbours_A": "2 Pt at 2.31", "distance_beyond_the_edge's_row_A": 0.64, "height_over_the_edge's_row_A": 1.68, "most_displaced_atom_of_the_slab": "Pt, by 0.29 Å", "adatom's_Bader_charge_e": 0.88, "adatom's_Hirshfeld_moment_muB": 1.98, "cell's_moment_muB": 0.4, "change_in_the_work_function_eV": -0.72, "adatom's_rough_share_of_the_motion_along_the_path": 0.85, "atoms_around_the_adatom_A": "W 0.00 0.00 0.00; Pt -1.62 -0.38 -1.60; Pt 1.62 -0.38 -1.60; Pt 0.00 1.45 -3.03; Pt 0.00 -1.31 -3.68; Pt 1.39 -3.07 -2.09; Pt -1.40 -3.07 -2.09"}, "saddle of the descent by exchange": {"nearest_neighbours_A": "1 Pt at 2.37, 1 Pt at 2.38, 1 Pt at 2.43, 1 Pt at 2.45, 1 Pt at 2.84", "distance_beyond_the_edge's_row_A": -1.39, "height_over_the_edge's_row_A": 1.17, "most_displaced_atom_of_the_slab": "Pt, by 0.53 Å", "adatom's_Bader_charge_e": 1.16, "adatom's_Hirshfeld_moment_muB": -0.67, "cell's_moment_muB": 2.76, "change_in_the_work_function_eV": -0.23, "adatom's_rough_share_of_the_motion_along_the_path": 0.51, "atoms_around_the_adatom_A": "W 0.00 0.00 0.00; Pt -1.49 -1.52 -1.04; Pt -1.38 1.81 -0.71; Pt 1.70 -1.35 -1.09; Pt 1.69 1.59 -0.80; Pt 0.15 0.49 -2.80; Pt -2.54 0.49 -2.88; Pt 0.15 -2.23 -3.27; Pt 0.17 3.33 -2.35; Pt 2.92 0.51 -2.97"}, "site at the step's foot": {"nearest_neighbours_A": "1 Pt at 2.45, 3 Pt at 2.46, 1 Pt at 2.61", "distance_beyond_the_edge's_row_A": 2.83, "height_over_the_edge's_row_A": -0.21, "most_displaced_atom_of_the_slab": "Pt, by 0.28 Å", "adatom's_Bader_charge_e": 1.26, "adatom's_Hirshfeld_moment_muB": -0.64, "cell's_moment_muB": 0.55, "change_in_the_work_function_eV": -0.22, "atoms_around_the_adatom_A": "W 0.00 0.00 0.00; Pt -1.52 -0.98 -1.66; Pt 1.52 -0.98 -1.66; Pt -1.45 1.71 -1.03; Pt 1.44 1.71 -1.03; Pt 0.00 -2.61 -0.13; Pt 0.00 0.54 -3.43; Pt 2.83 -2.87 -0.19; Pt -2.83 -2.87 -0.19"}, "saddle along the step's foot": {"nearest_neighbours_A": "1 Pt at 2.34, 1 Pt at 2.43, 1 Pt at 2.44, 1 Pt at 2.52", "distance_beyond_the_edge's_row_A": 2.1, "height_over_the_edge's_row_A": 0.24, "most_displaced_atom_of_the_slab": "Pt, by 0.52 Å", "adatom's_Bader_charge_e": 1.25, "adatom's_Hirshfeld_moment_muB": 0.0, "change_in_the_work_function_eV": -0.31, "adatom's_rough_share_of_the_motion_along_the_path": 0.48, "atoms_around_the_adatom_A": "W 0.00 0.00 0.00; Pt -0.08 -0.27 -2.32; Pt 1.42 -1.94 -0.36; Pt -1.51 -1.88 -0.38; Pt -0.07 2.23 -1.18; Pt 2.73 -0.14 -1.88; Pt -2.91 -0.16 -1.93; Pt -0.07 -3.04 -2.53; Pt 2.65 2.50 -1.60; Pt -2.81 2.48 -1.61"}, "rearranged structure": {"nearest_neighbours_A": "1 Pt at 2.43, 1 Pt at 2.51, 1 Pt at 2.57, 1 Pt at 2.62, 1 Pt at 2.63, 1 Pt at 2.68, 1 Pt at 2.72, 1 Pt at 2.81", "distance_beyond_the_edge's_row_A": 4.29, "height_over_the_edge's_row_A": -1.82, "most_displaced_atom_of_the_slab": "Pt, by 2.38 Å, with its neighbours 1 W at 2.43, 2 Pt at 2.64 Å", "adatom's_Bader_charge_e": 1.55, "adatom's_Hirshfeld_moment_muB": 0.0, "change_in_the_work_function_eV": -0.23, "atoms_around_the_adatom_A": "W 0.00 0.00 0.00; Pt -1.23 0.95 1.87; Pt 0.00 -2.51 -0.04; Pt 2.56 0.02 0.18; Pt -1.37 1.53 -1.62; Pt 1.34 1.54 -1.66; Pt -1.37 -1.15 -1.99; Pt 1.37 -1.17 -2.04; Pt 0.09 2.77 0.48; Pt -2.92 -0.05 0.10; Pt 2.76 -2.62 -0.15; Pt 0.00 0.51 -3.83; Pt -2.80 -2.67 -0.20; Pt 2.81 2.70 0.45; Pt -2.82 2.69 0.47"}}, "clean_surface": {"work_function_eV": {"r²SCAN+rVV10": 5.72, "PBEsol": 5.71, "RPBE": 5.43}}, "free_atom": {"moment_muB": {"r²SCAN+rVV10": 6.0, "PBEsol": 6.0, "RPBE": 6.0}, "note": "Each is that method's lowest state, while the real atom has 4 unpaired electrons (by ASE's table)."}, "notes_on_the_results": {"doubts": ["The search met a structure in which the atom has gone beneath the surface, or displaced or reacted with its atoms, and which is 1.14 eV lower in r²SCAN+rVV10 and 1.09 eV lower in PBEsol. So any barriers are those of a metastable adatom, and the barrier to that structure, which wasn't calculated, may be lower.", "For the clean slab, the program warned in r²SCAN+rVV10 that it couldn't rule out a lower magnetic state.", "For the saddle of the descent by exchange and rearranged structure, the program warned in r²SCAN+rVV10 that it couldn't confirm the electronic state as the lowest."]}, "run_times": ["r²SCAN+rVV10 relaxation of a bulk metal in the DFT code (1 atoms): 10 s on 8 vCPUs (AMD EPYC).", "r²SCAN+rVV10 relaxation of a clean slab (80 atoms): 2,589 s on 16 vCPUs (AMD EPYC).", "search for sites and paths on the learned potential PET-MAD-S v1.6.0 (81 atoms): 576 s on 8 vCPUs (AMD EPYC).", "r²SCAN+rVV10 single points that steer the search in the DFT code, 8 runs (81 atoms): 15 to 48 s each on one H100.", "search for sites and paths on the learned potential PET-OMAD-S v1.0.0, corrected to the DFT points so far, 6 runs (81 atoms): 124 to 267 s each on 8 vCPUs (AMD EPYC, Intel Xeon).", "r²SCAN+rVV10 points that settle a minimum, and its search for lower states, in the DFT code, 3 runs (81 atoms): 76 to 111 s each on one H100.", "r²SCAN+rVV10 points that settle a saddle, and its search for lower states, in the DFT code, 3 runs (81 atoms): 82 to 168 s each on one H100.", "r²SCAN+rVV10 single point of a clean slab, with the search for lower states, in the DFT code (80 atoms): 2,770 s on 16 vCPUs (Intel Xeon 6975P-C).", "r²SCAN+rVV10 states of a free atom in the DFT code (1 atoms): 43 s on 8 vCPUs (AMD EPYC).", "r²SCAN+rVV10 single points for the adatom's vibrations in the DFT code, 2 runs (81 atoms): 71 to 91 s each on one H100.", "PBEsol relaxation of a bulk metal in the DFT code (1 atoms): 7 s on 8 vCPUs (AMD EPYC).", "PBEsol relaxation of a clean slab, 2 runs (80 atoms): 91 to 442 s each on 16 vCPUs (AMD EPYC, Intel Xeon).", "PBEsol single point of a clean slab, with the search for lower states, in the DFT code (80 atoms): 520 s on 16 vCPUs (Intel Xeon).", "PBEsol states of a free atom in the DFT code (1 atoms): 13 s on 8 vCPUs (AMD EPYC).", "PBEsol points that settle a minimum, and its search for lower states, in the DFT code, 3 runs (81 atoms): 29 to 42 s each on one H100.", "PBEsol points that settle a saddle, and its search for lower states, in the DFT code, 4 runs (81 atoms): 47 to 72 s each on one H100.", "PBEsol single points that steer the search in the DFT code (81 atoms): 17 s on one H100.", "RPBE relaxation of a bulk metal in the DFT code (1 atoms): 8 s on 8 vCPUs (AMD EPYC).", "RPBE relaxation of a clean slab, 2 runs (80 atoms): 91 to 524 s each on 16 vCPUs (Intel Xeon, Intel Xeon 6975P-C).", "RPBE single point of a clean slab, with the search for lower states, in the DFT code (80 atoms): 491 s on 16 vCPUs (Intel Xeon).", "RPBE states of a free atom in the DFT code (1 atoms): 13 s on 8 vCPUs (AMD EPYC).", "RPBE points that settle a minimum, and its search for lower states, in the DFT code, 2 runs (81 atoms): 35 to 44 s each on one H100.", "RPBE points that settle a saddle, and its search for lower states, in the DFT code, 3 runs (81 atoms): 41 to 63 s each on one H100."]}